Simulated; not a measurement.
{"formula": "Ti3Pd2Zn", "space_group": "Pmmm", "property": "Bader charges", "method": {"name": "r²SCAN, with Bader's analysis of the density", "program": "our DFT code", "known_error": "In our tests on over 100 crystals, our DFT code's and VASP's mean charges of an element differed by 0.01 e in the median, and by about 0.3 e at most, in perchlorates, where our DFT code's match a calculation with all the electrons."}, "notes": ["Sites are numbered by element in the order of the structure's list, and are given only where an element's atoms differ by 0.05 e or more.", "A Bader charge is not an oxidation state: in a salt it's usually smaller, and in an alloy it also counts how the atoms share the space.", "Our own script averages the atoms' charges, and gives any maximum of the density on a bond between two like atoms of a non-metal or metalloid to those atoms.", "Electrons between the atoms, as in an electride, count as an atom's unless the density has a maximum there.", "The remaining notes are on the crystal's structure and ground state.", "r²SCAN can give a metal moments that are too large, or that the real one lacks, and can choose the wrong order."], "structure": {"cell": {"a": 2.825, "b": 3.887, "c": 8.421}, "sites": [["Ti", "1a", 0, 0, 0], ["Ti", "2q", 0, 0, 0.3347], ["Pd", "2t", 0.5, 0.5, 0.1694], ["Zn", "1h", 0.5, 0.5, 0.5]], "relaxed_in": "r²SCAN", "starting_structure": "a calculated one from the Alexandria database"}, "values": {"mean_charges_e": {"Ti": 1.16, "Pd": -1.33, "Zn": -0.82}, "charges_of_unlike_sites_e": {"Ti1": 1.23, "Ti2": 1.13}, "mean_basin_volumes_Å3": {"Ti": 11.3, "Pd": 20.6, "Zn": 17.3}}, "ground_state": {"method": "r²SCAN", "program": "our DFT code", "energy_above_hull_meV_per_atom": 45, "magnetic_order": "antiferromagnetic"}, "notes_on_the_results": {"notes": ["The remaining notes are on the crystal's structure and ground state.", "The crystal's relaxation began in space group P4/mmm with 6 atoms in the primitive cell, and didn't keep that symmetry."]}, "run_times": {"this_property": ["Our DFT code, r²SCAN single point with Bader charges (12 atoms, 512 k-points, spin-polarised): 18 s on 16 vCPUs (AMD EPYC)."]}}